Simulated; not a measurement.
{"formula": "Ta2Nb4C3As3", "space_group": "C2/c", "property": "plasma frequency and Fermi velocity", "method": {"name": "r²SCAN", "program": "The DFT code and BoltzTraP2 26.3.1", "known_error": "In our tests on 28 metals, its plasma frequencies missed the measured ones by 13% in the median and were mostly too high, most of all in the magnets Fe and FeSn, at 1.7 and 2.6 times the measured."}, "notes": ["The sums over the Fermi surface are at 300 K, without spin–orbit coupling. The plasma frequency is Drude's, unscreened. All electrons are taken to have one mean free path λ, which isn't calculated. Correlations that make electrons heavier are left out."], "caution": "Some of these results are doubtful; see the notes after them.", "values": {"plasma_frequency_eV": 4.54, "rms_fermi_velocity_1e5_m_per_s": 5.96, "resistivity_times_mean_free_path_1e-16_ohm_m2": 14.8, "lowest_plasma_frequency_eV": 4.37, "highest_plasma_frequency_eV": 4.78, "resistivity_times_mean_free_path_along_best_axis_1e-16_ohm_m2": 14.0, "resistivity_times_mean_free_path_along_worst_axis_1e-16_ohm_m2": 15.5}, "structure": {"cell": {"a": 10.027, "b": 5.79, "c": 12.307, "beta": 105.75}, "sites": [["Ta", "8f", 0.0539, 0.0852, 0.9062], ["Nb", "8f", 0.1148, 0.4203, 0.0942], ["Nb", "8f", 0.2168, 0.4143, 0.4058], ["C", "4c", 0.25, 0.25, 0], ["C", "8f", 0.081, 0.2433, 0.5], ["As", "4e", 0, 0.5836, 0.25], ["As", "8f", 0.1664, 0.0835, 0.2494]], "relaxed_in": "r²SCAN", "starting_structure": "a calculated one from the Open Quantum Materials Database"}, "ground_state": {"method": "r²SCAN", "program": "dft", "energy_above_hull_meV_per_atom": 23, "magnetic_order": "none"}, "notes_on_the_results": {"notes": ["The plasma frequency is 4.78 eV at 4° from the normal to the ab plane, 4.45 at 4° from a and 4.37 along b, with a root mean square of 4.54. On their own k-mesh, these sums have 0.32 states per eV and atom at the Fermi level.", "The resistivity times λ is 14.0 × 10⁻¹⁶ Ω m² at 7° from the normal to the ab plane, 15.1 at 7° from a and 15.5 along b, with a harmonic mean of 14.8.", "A check of the slopes at some points suggests that the interpolation makes the plasma frequency about 4% too low."]}, "run_times": {"this_property": ["r²SCAN single point with band energies, 26 runs (24 atoms, 144 k-points): from 51 s (bands at 72 k-points) to 4.6 min (bands at 979 k-points) on 16 vCPUs (Intel Xeon), summing to 65 min.", "BoltzTraP2, band interpolation and Boltzmann transport, 4 runs (24 atoms, 9 bands): from 3 s (72 irreducible k-points) to 10 s (1,392 irreducible k-points) on 4 vCPUs (AMD EPYC), summing to 23 s.", "BoltzTraP2, band interpolation and Boltzmann transport, 2 runs (24 atoms, 9 bands): 41 s (3,944 irreducible k-points) and 6.5 min (11,750 irreducible k-points) on 32 vCPUs (AMD EPYC).", "Together these used 21 vCPU-hours."]}}